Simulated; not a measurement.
{"formula": "AgPb4O4Cl", "space_group": "P4/n", "property": "shifts of the vibrations at Γ with pressure", "method": {"name": "harmonic modes at Γ, from force constants by displacements in r²SCAN+rVV10, in cells with 2% less and more volume, with the shape and atoms relaxed", "program": "The DFT code, with our own scripts for the modes and their slopes", "known_error": "In our tests on 14 insulators without moments, half of 62 measured slopes, all under 10 cm⁻¹ per GPa, were met within 0.4, and nine in ten within 1.1."}, "notes": ["A Grüneisen parameter is −d ln ν/d ln V, and a slope is that times the frequency over the bulk modulus, both at zero pressure and 0 K.", "Under 50 cm⁻¹ neither a Grüneisen parameter nor a slope counts as a value, since a small error in the forces can change them much.", "In our tests, two codes' Grüneisen parameters differed by up to 0.15 for lines above 170 cm⁻¹, and mostly by up to 0.4 for those from 90 to 150, and none under 90 was compared. For a line near 90 cm⁻¹ that pressure softens fast, they were −5.9 and −4.4.", "Polar modes are taken at their transverse frequencies.", "The vibrations are calculated without spin–orbit coupling, which can shift them with such heavy atoms.", "The remaining notes are on the crystal's structure and ground state.", "r²SCAN+rVV10 puts Cu's and Ag's filled d levels too high, so such a compound's gap is typically 0.8 to 1.5 eV too narrow, and can close.", "With spin–orbit coupling a gap in r²SCAN+rVV10 is usually too narrow, so it needn't be nearer the real one than the gap without."], "structure": {"origin_choice": 2, "cell": {"a": 8.156, "c": 6.251}, "sites": [["Ag", "2c", 0.25, 0.25, 0.0873], ["Pb", "8g", 0.063, 0.603, 0.2357], ["O", "8g", 0.0069, 0.8412, 0.081], ["Cl", "2c", 0.25, 0.25, 0.4943]], "relaxed_in": "r²SCAN+rVV10", "starting_structure": "a measured one from the Crystallography Open Database"}, "values": {"highest_mode_slope_cm-1_per_GPa": 5.2, "highest_mode_gruneisen_parameter": 0.22, "least_gruneisen_parameter_of_modes_from_50_cm-1": -0.2, "modes": [{"frequency_cm-1": 37, "symmetry": "Eu", "allowed_in": "infrared", "gruneisen_parameter": null, "slope_cm-1_per_GPa": null, "kinetic_energy_and_motion": "Pb 76%"}, {"frequency_cm-1": 43, "symmetry": "Au", "allowed_in": "infrared", "gruneisen_parameter": null, "slope_cm-1_per_GPa": null, "kinetic_energy_and_motion": "Pb 96%"}, {"frequency_cm-1": 49, "symmetry": "Bg", "allowed_in": "Raman", "gruneisen_parameter": null, "slope_cm-1_per_GPa": null, "kinetic_energy_and_motion": "Pb 97%"}, {"frequency_cm-1": 50, "symmetry": "Bu", "allowed_in": "neither Raman nor infrared", "gruneisen_parameter": null, "slope_cm-1_per_GPa": null, "kinetic_energy_and_motion": "Pb 94%"}, {"frequency_cm-1": 53, "symmetry": "Eg", "allowed_in": "Raman", "gruneisen_parameter": 0.6, "slope_cm-1_per_GPa": 1.4, "kinetic_energy_and_motion": "Pb 87%"}, {"frequency_cm-1": 53, "symmetry": "Ag", "allowed_in": "Raman", "gruneisen_parameter": 0.0, "slope_cm-1_per_GPa": 0.1, "kinetic_energy_and_motion": "Pb 48%, Ag 42%"}, {"frequency_cm-1": 64, "symmetry": "Bu", "allowed_in": "neither Raman nor infrared", "gruneisen_parameter": 0.2, "slope_cm-1_per_GPa": 0.6, "kinetic_energy_and_motion": "Pb 82%, O 18%"}, {"frequency_cm-1": 70, "symmetry": "Eg", "allowed_in": "Raman", "gruneisen_parameter": 0.6, "slope_cm-1_per_GPa": 1.8, "kinetic_energy_and_motion": "Ag 57%, Pb 37%"}, {"frequency_cm-1": 74, "symmetry": "Au", "allowed_in": "infrared", "gruneisen_parameter": 0.1, "slope_cm-1_per_GPa": 0.2, "kinetic_energy_and_motion": "Ag 62%, Pb 27%"}, {"frequency_cm-1": 77, "symmetry": "Eu", "allowed_in": "infrared", "gruneisen_parameter": 0.3, "slope_cm-1_per_GPa": 1.0, "kinetic_energy_and_motion": "Pb 49%, Ag 47%"}, {"frequency_cm-1": 77, "symmetry": "Bg", "allowed_in": "Raman", "gruneisen_parameter": 0.3, "slope_cm-1_per_GPa": 1.1, "kinetic_energy_and_motion": "Pb 75%, O 25%"}, {"frequency_cm-1": 80, "symmetry": "Ag", "allowed_in": "Raman", "gruneisen_parameter": 0.9, "slope_cm-1_per_GPa": 2.9, "kinetic_energy_and_motion": "Pb 98%"}, {"frequency_cm-1": 86, "symmetry": "Eg", "allowed_in": "Raman", "gruneisen_parameter": 0.4, "slope_cm-1_per_GPa": 1.6, "kinetic_energy_and_motion": "Pb 79%, Ag 18%"}, {"frequency_cm-1": 88, "symmetry": "Ag", "allowed_in": "Raman", "gruneisen_parameter": 0.2, "slope_cm-1_per_GPa": 0.7, "kinetic_energy_and_motion": "Pb 54%, Ag 40%"}, {"frequency_cm-1": 104, "symmetry": "Bu", "allowed_in": "neither Raman nor infrared", "gruneisen_parameter": -0.2, "slope_cm-1_per_GPa": -0.8, "kinetic_energy_and_motion": "Pb 63%, O 37%"}, {"frequency_cm-1": 104, "symmetry": "Eu", "allowed_in": "infrared", "gruneisen_parameter": 1.7, "slope_cm-1_per_GPa": 7.5, "kinetic_energy_and_motion": "Cl 84%"}, {"frequency_cm-1": 115, "symmetry": "Eg", "allowed_in": "Raman", "gruneisen_parameter": 1.9, "slope_cm-1_per_GPa": 9.2, "kinetic_energy_and_motion": "Cl 93%"}, {"frequency_cm-1": 120, "symmetry": "Au", "allowed_in": "infrared", "gruneisen_parameter": 0.3, "slope_cm-1_per_GPa": 1.5, "kinetic_energy_and_motion": "Pb 83%"}, {"frequency_cm-1": 125, "symmetry": "Bg", "allowed_in": "Raman", "gruneisen_parameter": -0.2, "slope_cm-1_per_GPa": -1.0, "kinetic_energy_and_motion": "Pb 64%, O 36%"}, {"frequency_cm-1": 127, "symmetry": "Eu", "allowed_in": "infrared", "gruneisen_parameter": 0.7, "slope_cm-1_per_GPa": 3.5, "kinetic_energy_and_motion": "Pb 67%, Ag 24%"}, {"frequency_cm-1": 140, "symmetry": "Bu", "allowed_in": "neither Raman nor infrared", "gruneisen_parameter": 0.4, "slope_cm-1_per_GPa": 2.4, "kinetic_energy_and_motion": "Pb 54%, O 46%"}, {"frequency_cm-1": 146, "symmetry": "Bg", "allowed_in": "Raman", "gruneisen_parameter": 0.3, "slope_cm-1_per_GPa": 1.9, "kinetic_energy_and_motion": "Pb 59%, O 41%"}, {"frequency_cm-1": 146, "symmetry": "Eg", "allowed_in": "Raman", "gruneisen_parameter": 0.3, "slope_cm-1_per_GPa": 2.1, "kinetic_energy_and_motion": "Pb 87%"}, {"frequency_cm-1": 150, "symmetry": "Ag", "allowed_in": "Raman", "gruneisen_parameter": 0.5, "slope_cm-1_per_GPa": 3.0, "kinetic_energy_and_motion": "Pb 93%"}, {"frequency_cm-1": 190, "symmetry": "Au", "allowed_in": "infrared", "gruneisen_parameter": 0.95, "slope_cm-1_per_GPa": 7.7, "kinetic_energy_and_motion": "Cl 85%"}, {"frequency_cm-1": 194, "symmetry": "Ag", "allowed_in": "Raman", "gruneisen_parameter": 0.95, "slope_cm-1_per_GPa": 7.8, "kinetic_energy_and_motion": "Cl 86%"}, {"frequency_cm-1": 216, "symmetry": "Eg", "allowed_in": "Raman", "gruneisen_parameter": 0.21, "slope_cm-1_per_GPa": 1.9, "kinetic_energy_and_motion": "O 92%"}, {"frequency_cm-1": 223, "symmetry": "Eu", "allowed_in": "infrared", "gruneisen_parameter": 0.17, "slope_cm-1_per_GPa": 1.6, "kinetic_energy_and_motion": "O 92%"}, {"frequency_cm-1": 284, "symmetry": "Ag", "allowed_in": "Raman", "gruneisen_parameter": 0.01, "slope_cm-1_per_GPa": 0.1, "kinetic_energy_and_motion": "O 95%"}, {"frequency_cm-1": 304, "symmetry": "Au", "allowed_in": "infrared", "gruneisen_parameter": 0.08, "slope_cm-1_per_GPa": 1.0, "kinetic_energy_and_motion": "O 94%"}, {"frequency_cm-1": 356, "symmetry": "Bg", "allowed_in": "Raman", "gruneisen_parameter": 0.32, "slope_cm-1_per_GPa": 4.8, "kinetic_energy_and_motion": "O 97%; stretches Pb–O"}, {"frequency_cm-1": 362, "symmetry": "Eg", "allowed_in": "Raman", "gruneisen_parameter": 0.39, "slope_cm-1_per_GPa": 6.0, "kinetic_energy_and_motion": "O 98%; stretches Pb–O"}, {"frequency_cm-1": 377, "symmetry": "Ag", "allowed_in": "Raman", "gruneisen_parameter": 0.5, "slope_cm-1_per_GPa": 8.1, "kinetic_energy_and_motion": "O 98%; stretches Pb–O"}, {"frequency_cm-1": 379, "symmetry": "Eu", "allowed_in": "infrared", "gruneisen_parameter": 0.26, "slope_cm-1_per_GPa": 4.2, "kinetic_energy_and_motion": "O 95%; stretches Pb–O"}, {"frequency_cm-1": 383, "symmetry": "Bu", "allowed_in": "neither Raman nor infrared", "gruneisen_parameter": 0.44, "slope_cm-1_per_GPa": 7.1, "kinetic_energy_and_motion": "O 97%; stretches Pb–O"}, {"frequency_cm-1": 384, "symmetry": "Au", "allowed_in": "infrared", "gruneisen_parameter": 0.32, "slope_cm-1_per_GPa": 5.2, "kinetic_energy_and_motion": "O 95%; stretches Pb–O"}, {"frequency_cm-1": 446, "symmetry": "Au", "allowed_in": "infrared", "gruneisen_parameter": -0.09, "slope_cm-1_per_GPa": -1.6, "kinetic_energy_and_motion": "O 94%; stretches Pb–O"}, {"frequency_cm-1": 449, "symmetry": "Eu", "allowed_in": "infrared", "gruneisen_parameter": 0.13, "slope_cm-1_per_GPa": 2.4, "kinetic_energy_and_motion": "O 96%; stretches Pb–O"}, {"frequency_cm-1": 481, "symmetry": "Bu", "allowed_in": "neither Raman nor infrared", "gruneisen_parameter": 0.18, "slope_cm-1_per_GPa": 3.6, "kinetic_energy_and_motion": "O 96%; stretches Pb–O"}, {"frequency_cm-1": 481, "symmetry": "Ag", "allowed_in": "Raman", "gruneisen_parameter": 0.5, "slope_cm-1_per_GPa": 10.2, "kinetic_energy_and_motion": "O 98%; stretches Pb–O"}, {"frequency_cm-1": 534, "symmetry": "Eg", "allowed_in": "Raman", "gruneisen_parameter": 0.28, "slope_cm-1_per_GPa": 6.3, "kinetic_energy_and_motion": "O 98%; stretches Pb–O"}, {"frequency_cm-1": 555, "symmetry": "Bg", "allowed_in": "Raman", "gruneisen_parameter": 0.22, "slope_cm-1_per_GPa": 5.2, "kinetic_energy_and_motion": "O 98%; stretches Pb–O"}], "bulk_modulus_GPa": 24, "percent_change_of_axes_for_1_percent_of_volume": {"a": 0.25, "c": 0.51}}, "ground_state": {"method": "r²SCAN+rVV10", "program": "dft", "energy_above_hull_meV_per_atom": 11, "magnetic_order": "none"}, "notes_on_the_results": {"notes": ["A separate calculation of its harmonic spectrum, by frozen waves, found no imaginary mode at its own wavevectors."]}, "run_times": {"this_property": ["r²SCAN+rVV10 relaxation in a fixed cell, 5 runs (20 atoms, 96 k-points): from 11 s (1 step) to 28 s (5 steps) on 16 vCPUs (AMD EPYC), summing to 91 s.", "r²SCAN+rVV10 finite-difference Γ-point phonons with their ground state, 3 runs (20 atoms, 48 k-points): 1.7 to 6.9 min each on 16 vCPUs, summing to 13 min.", "Together these used 3.8 vCPU-hours."]}}